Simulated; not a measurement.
{"formula": "SrZn2In5", "space_group": "Immm", "property": "orbital make-up of the electronic states", "method": {"name": "r²SCAN, with Löwdin's projections of the states", "program": "our DFT code", "known_error": "In our tests on 61 crystals, our DFT code and VASP agreed within 0.05 eV on a centre and 1 point on a share nine times in ten, but another choice of orbitals often changes a share by 10 to 60% of itself, and typically moves a centre by 0.1 eV, or by 0.3 for an early metal's d and 0.7 for a metal's p."}, "notes": ["Our DFT code projects the states on free atoms' orbitals, made orthogonal by Löwdin's method, and our own script averages over energy, so counts and shares are approximate.", "A shell's centre is the mean energy of the middle 80% of its filled states, over all its element's atoms, and its marks are the means around their 10% and 90% points. Its count includes its share of the bonds, so a formally empty shell has one too.", "In our tests against measurement (in arXiv:1505.05245 and arXiv:2007.11150), r²SCAN put the d states of Zn and Cd 1.6 to 3.2 eV too high.", "Energies are from the Fermi level, and states are counted down to −17 eV. A shell may have gaps between its marks, so its centre is a mean and needn't be a level. Weight in a distant band can pull a mark far out, and the centre too.", "Densities of states are of both spins, and are converged to about 5%, except beside narrow peaks and in dips. Those at the Fermi level are averaged over about 0.1 eV, so beside a steep edge they take in its tail.", "The rest of the states lies in shells that aren't named, such as most elements' outer s, or in no orbital, as between the atoms. Most metals' empty p shells aren't projected on, so their neighbours' counts and shares take in part of that weight.", "The empty d shell of Sr is projected on for the shares, and not for the counts.", "The d shell of Sr is wide enough to take in part of the neighbours' states, so its weight at the Fermi level can be too high.", "These states are calculated without spin–orbit coupling, which would split In 5p."], "values": {"filled_shells": {"Zn 3d": {"electrons_per_atom": 10.0, "centre_eV": -8.02, "lower_mark_eV": -8.1, "upper_mark_eV": -7.9}, "In 5s": {"electrons_per_atom": 1.3, "centre_eV": -5.51, "lower_mark_eV": -9.1, "upper_mark_eV": -1.4}, "In 5p": {"electrons_per_atom": 2.4, "centre_eV": -3.47, "lower_mark_eV": -7.8, "upper_mark_eV": -0.8}}, "states_at_the_fermi_level_per_eV_per_atom": 0.35, "mean_states_per_eV_per_atom_in_ranges_from_the_fermi_level": {"−1.5 to 0 eV": 0.31, "−0.3 to 0 eV": 0.28, "0 to 0.3 eV": 0.36, "0 to 1.5 eV": 0.47}, "shares_at_the_fermi_level_percent": {"In 5p": 47, "In 5s": 27, "Sr 4d": 11, "Zn 3d": 1, "the rest": 15}, "states_at_the_fermi_level_per_eV_per_atom_of_its_element": {"Sr 4d": 0.3, "Zn 3d": 0.009, "In 5s": 0.15, "In 5p": 0.27}}, "structure": {"cell": {"a": 4.646, "b": 7.869, "c": 10.917}, "sites": [["Sr", "2a", 0, 0, 0], ["Zn", "4j", 0.5, 0, 0.2483], ["In", "2d", 0.5, 0, 0.5], ["In", "8l", 0, 0.193, 0.3555]], "relaxed_in": "r²SCAN", "starting_structure": "a calculated one from the Alexandria database"}, "ground_state": {"method": "r²SCAN", "program": "our DFT code", "energy_above_hull_meV_per_atom": 76, "magnetic_order": "none"}, "notes_on_the_results": {"notes": ["Within 1.5 eV of the Fermi level the density of states, per eV and atom and averaged over about 0.1 eV, is highest (0.59) at +0.85 eV. Within 1.5 eV of the Fermi level it is lowest (0.23) at −0.30 eV."]}, "run_times": {"this_property": ["Our DFT code, r²SCAN single point with density of states, 2 runs (8 atoms, 9×9×9 k-mesh, 16×16×16 k-mesh for the density of states): 36 to 42 s each on 16 vCPUs (AMD EPYC).", "Of these, the runs added for the analysis of the shells (methods run: r²SCAN) used 9.6 vCPU-minutes.", "Of these, the runs added for the analysis of the Fermi level (methods run: r²SCAN) used 11 vCPU-minutes.", "A calculation may also rest on runs that weren't added for it."]}}